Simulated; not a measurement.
{"formula": "RbLi2BiI6", "space_group": "R-3", "property": "spin–orbit splittings at the band edges", "method": {"name": "r²SCAN with spin–orbit coupling", "program": "dft", "known_error": "In our tests on 11 semiconductors with no atom heavier than tellurium, r²SCAN's split-off energies were typically 5% under the measured ones (in Carrier and Wei, arXiv:cond-mat/0403409), while its gaps are usually too narrow, and its spin splittings have had only one test against measurement (Sakano et al., arXiv:1205.3005)."}, "notes": ["The bands, and so the gap, were made self-consistent with spin–orbit coupling, with no atom moved.", "The crystal has an inversion, which with time reversal keeps every level twofold, so no band's spins are split.", "Coordinates of k are in the reciprocal axes of the conventional cell.", "The remaining notes are on the crystal's structure and ground state.", "Without spin–orbit coupling, the gap in r²SCAN+rVV10 of a compound of Pb, Bi or Po can be far wider than the real one, as it is in PbTe and Bi₂Te₃.", "With spin–orbit coupling a gap in r²SCAN+rVV10 is usually too narrow, so it needn't be nearer the real one than the gap without."], "structure": {"cell": {"a": 7.497, "c": 25.931}, "sites": [["Rb", "3a", 0, 0, 0], ["Li", "6c", 0, 0, 0.1671], ["Bi", "3b", 0, 0, 0.5], ["I", "18f", 0.0077, 0.3439, 0.4336]], "relaxed_in": "r²SCAN+rVV10", "starting_structure": "a calculated one from the Alexandria database"}, "values": {"r²SCAN_gap_without_the_coupling_eV": 3.32, "r²SCAN_gap_with_the_coupling_eV": 2.19, "valence_top_at": "near k = (0.13, 0.08, 0.29)", "conduction_bottom_at": "zone-boundary point k = (0, 0, 1.5)", "valence_spin_splitting_meV": 0, "valence_spin_splitting_coefficient_α_eV_Å": 0, "conduction_split_off_energy_eV": 1.47, "conduction_spin_splitting_meV": 0, "conduction_spin_splitting_coefficient_α_eV_Å": 0}, "ground_state": {"method": "r²SCAN+rVV10", "program": "dft", "energy_above_hull_meV_per_atom": 29, "magnetic_order": "none"}, "notes_on_the_results": {"notes": ["Without the coupling, the conduction edge at the zone-boundary point k = (0, 0, 1.5) has three levels within 135 meV. With it, the second pair of levels there lies 1.39 eV higher than the first, and the third 1.57 eV higher. That fits one threefold level which the crystal field has split, with a split-off energy of 1.47 eV, though the levels' orbitals weren't examined.", "Without the coupling, the valence edge isn't a threefold level that lies clear of the other bands, so it gets no split-off energy."]}, "run_times": {"this_property": ["r²SCAN single point, 2 runs (10 atoms): 10 s (25 k-points) and 14 s (100 k-points) on 4 vCPUs (Intel Xeon).", "r²SCAN single point with band energies (10 atoms, 25 k-points, bands at 51 k-points): 11 s on 16 vCPUs (Intel Xeon).", "r²SCAN single point with band energies, 2 runs (10 atoms, 25 k-points): 21 s (bands at 30 k-points) and 29 s (bands at 48 k-points) on 4 vCPUs (Intel Xeon).", "r²SCAN+SOC single point with band energies (10 atoms, 25 k-points, with a search for the band edges over many further k-points): 9 s on 16 vCPUs (Intel Xeon).", "Together these used 10 vCPU-minutes."]}}